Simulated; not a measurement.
{"film": "amorphous InGaZnO₄", "defect": "an oxygen vacancy", "method": "Plane-wave PAW DFT in VASP 6.6.1, with the potentials In_d, Ga_d_GW, Zn, O and H, at 450 eV, in a periodic amorphous cell of about 72 metal atoms, made self-consistent at the one k-point (¼, ¼, ¼). Each run begins with a rough one in PBEsol, which in a charged cell gives a BRMIX warning, as it starts from neutral atoms. Every run is a single point at a structure that r²SCAN relaxed in our DFT code, in a cell that a learned potential had quenched. A defect's structure is a minimum from a search about one site. It needn't be the lowest there, nor its charge the stable one. The cell has one defect for about 100 O, and a uniform background cancels any charge. Its O are matched to the perfect film's by the least movement, which also names any vacant site, and a distance from the defect is from the nearest of that site and its H. The O K edge is the absorption of X-rays by one O's 1s electron, in the dipole approximation, as the mean of three polarisations. The cell is made self-consistent, without spin, with a whole 1s electron or half of one taken from that O and from the cell, in the meta-GGA r²SCAN or LAK. With that density held, the empty levels are found at four special k-points. A line's energy is its level, plus the cost in total energy of the whole hole in the same functional, plus one constant for each method, which puts crystalline ZnO's highest peak at 537.6 eV, the median of seven published spectra, which span 1.1 eV. Lines are Gaussians, 1 eV wide at half height, and there are no vibrations or excitations of a second electron. Everything is for 528 to 548 eV. The edge is where the cross-section first reaches 0.25 Mb, the mean energy is weighted by it, and a peak is a maximum that stands out by 3% of the highest. An initial-state shift is the depth of r²SCAN's 1s level with no hole, less the mean in the perfect cell. For that, the levels of the half of the atoms that lie furthest from the defect are aligned with the perfect cell's. The O is the hydroxyl's, or at a vacancy the one within 4 Å whose level the vacancy changes most, up or down. It's compared with the O at the same site of the perfect film. A film's spectrum would be the mean over all its O. In, Ga and Zn count as bonded to O within 2.65, 2.35 and 2.5 Å, and to H within 2.45, 2.2 and 2.25, and H to O within 1.3.", "film's_making": "The film is modelled by 8 cubic, periodic and stoichiometric cells of 168 atoms, with no surface and no hydrogen of their own. A learned potential cooled each from a melt, at 10 K/ps from 1,900 to 700 K, at no pressure. r²SCAN relaxed the cells to zero pressure, though a cube keeps a shear stress of about 1 GPa, and aged them: it put a vacancy (neutral, and +2) or a proton at each O, or a hydride beside each metal atom, relaxed, undid that and relaxed again, and kept any form that was over 0.04 eV lower with no O–O or metal–metal bond. A wider search can still find lower ones. A sputtered or ALD film isn't made so, and its structure may differ.", "known_errors": "At three sites in r²SCAN with a whole hole, a 3×3×3 mesh in place of the four k-points changed the cross-section by 1% on average, and moved the edge and peaks by at most 0.1 eV, though a faint peak can come or go. No larger cell was tried, and no second code has repeated a spectrum.", "lab_check": "Six measured peaks of crystalline β-Ga₂O₃, In₂O₃ and Mg(OH)₂ were compared with our nearest ones. On the scale that we had fixed beforehand, from the highest peaks of ZnO and MgO, r²SCAN's with a whole hole were 1.0 eV off on average, or 30% of the peaks' spacing, which misses our bar of 15%. That matched different peaks of MgO, so after seeing the spectra we set the scale here on ZnO alone. On it the miss is 0.5 eV (15%) with a whole hole in either functional, which is no fresh test. Half a hole does as well on the oxides, but gives no separate first peak in the hydroxide. The heights weren't checked, and we found no measured spectrum of a film like these or of a defect.", "series": "O K edges: oxygen vacancies in amorphous InGaZnO₄", "cell": {"name": "cell 2, site 100", "atoms_with_no_defect": "In24 Ga24 Zn24 O96", "side_Å": 12.93, "film's_density_g/cm³": 5.84}, "charge": "0", "metals_about_the_vacant_site_in_the_perfect_film": "InGaZn", "atoms_within_4_Å_of_the_defect_or_described_below,_by_their_numbers_in_this_cell,_xyz_in_Å": "the vacant site: 0.00 0.00 0.00; In 7: -0.85 0.47 1.46; Zn 69: 1.03 -1.42 0.75; Ga 36: 1.63 1.48 -0.49; O 91: 0.57 2.23 0.81; O 143: 2.04 0.10 -1.72; In 1: -2.49 0.75 -1.28; O 139: -0.46 -2.71 1.03; O 116: -2.92 -1.15 -0.47; O 166: -0.53 -2.33 -2.14; O 136: -2.85 1.19 0.89; O 118: 2.44 -1.11 2.06; O 123: 1.11 2.59 -1.90; In 3: -1.81 -2.97 -0.60; O 153: 2.00 -2.96 -0.13; O 164: -1.81 2.86 -1.17; O 120: -1.34 -0.77 3.27; O 81: 3.39 1.39 0.26; O 159: -0.62 1.94 3.16; O 155: -2.09 0.21 -3.26; Ga 46: 1.21 2.82 2.54", "about_this_form": ["In r²SCAN this form's highest filled level lies 0.3 to 0.7 eV under the conduction edge. "], "O": "atom 143", "is": "the most changed O within 4 Å", "neighbours_(and_how_many_O_each_metal_has)": "Ga at 1.90 Å (4 O), In at 2.13 Å (5 O), In at 2.14 Å (5 O)", "from_the_defect_Å": 2.67, "in_the_perfect_film": "Ga at 1.97 Å (5 O), In at 2.07 Å (5 O), In at 2.08 Å (5 O)", "moved_from_there_Å": 0.15, "initial-state_shift_in_r²SCAN_eV": 0.46, "of_which_the_change_from_the_perfect_film_eV": 0.58, "absorption_in_the_perfect_film": {"cross-section_in_Mb_at_every_0.5_eV_from_528_eV": {"r²SCAN, whole hole": "0.00 0.00 0.00 0.00 0.01 0.05 0.14 0.32 0.62 0.81 0.83 0.81 0.76 0.77 0.76 0.71 0.70 0.61 0.54 0.54 0.49 0.48 0.53 0.57 0.59 0.62 0.59 0.56 0.50 0.45 0.44 0.45 0.46 0.43 0.40 0.38 0.39 0.41 0.40 0.39 0.38", "r²SCAN, half a hole": "0.00 0.00 0.00 0.01 0.03 0.09 0.19 0.36 0.56 0.76 0.90 0.88 0.84 0.88 0.85 0.87 0.85 0.75 0.72 0.63 0.54 0.54 0.59 0.65 0.70 0.73 0.76 0.73 0.64 0.57 0.55 0.56 0.53 0.48 0.45 0.47 0.48 0.47 0.46 0.45 0.42", "LAK, whole hole": "0.00 0.00 0.00 0.00 0.02 0.06 0.15 0.35 0.65 0.80 0.80 0.77 0.74 0.77 0.76 0.70 0.68 0.59 0.52 0.51 0.46 0.45 0.50 0.54 0.56 0.58 0.57 0.54 0.49 0.45 0.44 0.46 0.46 0.42 0.39 0.37 0.38 0.40 0.39 0.39 0.37"}, "peaks_in_eV_(and_Mb)": {"r²SCAN, whole hole": "532.9 (0.83), 540.5 (0.62), 546.4 (0.41)", "r²SCAN, half a hole": "533.2 (0.91), 534.5 (0.88), 535.7 (0.88), 541.0 (0.76), 545.9 (0.48)", "LAK, whole hole": "532.6 (0.80), 534.7 (0.78), 540.5 (0.58), 546.4 (0.40)"}, "edge_eV": {"r²SCAN, whole hole": 531.34, "r²SCAN, half a hole": 531.2, "LAK, whole hole": 531.3}, "mean_energy_eV": {"r²SCAN, whole hole": 538.61, "r²SCAN, half a hole": 538.76, "LAK, whole hole": 538.59}}, "absorption_with_the_defect": {"cross-section_in_Mb_at_every_0.5_eV_from_528_eV": {"r²SCAN, whole hole": "0.00 0.00 0.00 0.00 0.00 0.03 0.12 0.25 0.59 1.23 1.32 0.89 0.69 0.62 0.59 0.59 0.63 0.70 0.62 0.52 0.46 0.41 0.43 0.47 0.46 0.46 0.44 0.44 0.47 0.50 0.50 0.49 0.46 0.45 0.44 0.43 0.41 0.42 0.44 0.46 0.44", "r²SCAN, half a hole": "0.00 0.00 0.00 0.00 0.02 0.08 0.16 0.28 0.62 1.16 1.34 1.13 0.90 0.75 0.70 0.75 0.85 0.86 0.75 0.63 0.52 0.49 0.51 0.53 0.55 0.53 0.51 0.54 0.57 0.60 0.61 0.58 0.55 0.52 0.50 0.48 0.49 0.50 0.53 0.51 0.47", "LAK, whole hole": "0.00 0.00 0.00 0.00 0.00 0.04 0.14 0.26 0.64 1.26 1.25 0.83 0.65 0.60 0.59 0.58 0.62 0.67 0.59 0.49 0.43 0.39 0.41 0.46 0.45 0.44 0.42 0.42 0.46 0.49 0.50 0.49 0.47 0.45 0.43 0.42 0.40 0.41 0.44 0.45 0.43"}, "peaks_in_eV_(and_Mb)": {"r²SCAN, whole hole": "532.8 (1.40), 536.5 (0.70), 542.7 (0.51)", "r²SCAN, half a hole": "532.9 (1.34), 536.3 (0.88), 542.8 (0.61), 547.1 (0.53)", "LAK, whole hole": "532.7 (1.36), 536.5 (0.67), 542.9 (0.50)"}, "edge_eV": {"r²SCAN, whole hole": 531.5, "r²SCAN, half a hole": 531.4, "LAK, whole hole": 531.47}, "mean_energy_eV": {"r²SCAN, whole hole": 538.55, "r²SCAN, half a hole": 538.59, "LAK, whole hole": 538.53}}, "change_from_the_perfect_film_eV": {"edge": {"r²SCAN, whole hole": 0.16, "r²SCAN, half a hole": 0.2, "LAK, whole hole": 0.17}, "mean energy": {"r²SCAN, whole hole": -0.07, "r²SCAN, half a hole": -0.18, "LAK, whole hole": -0.06}}, "run_times": ["r²SCAN ground state, with core levels and field gradients, in VASP, 2 runs (167 to 168 atoms): 924 to 1,333 s each on 16 vCPUs (AMD EPYC).", "r²SCAN single point with a core hole, and its absorption at that density, in VASP, 2 runs (167 to 168 atoms): 2,162 to 2,939 s each on 16 vCPUs (AMD EPYC).", "r²SCAN single point with half a core hole, and its absorption at that density, in VASP, 2 runs (167 to 168 atoms): 2,388 to 2,600 s each on 16 vCPUs (AMD EPYC).", "LAK single point with a core hole, and its absorption at that density, in VASP, 2 runs (167 to 168 atoms): 1,639 to 1,691 s each on 16 vCPUs (AMD EPYC).", "LAK ground state, with core levels and field gradients, in VASP, 2 runs (167 to 168 atoms): 508 to 1,109 s each on 16 vCPUs (AMD EPYC, Intel Xeon)."]}